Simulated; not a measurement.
{"formula": "Ho8CoGa3", "space_group": "P6_3mc", "property": "electric field gradients and quadrupole couplings", "method": {"name": "r²SCAN", "program": "our DFT code", "known_error": "In our tests on 74 crystals, 83 quadrupole couplings of various elements lay typically 10% from the measured ones, and within 25% four times in five, though small ones can be far off."}, "notes": ["The gradients are for atoms at rest. Vzz is the tensor's principal value of largest size. A coupling is the size of eQVzz/h, for the isotope's tabulated quadrupole moment Q (Stone, IAEA, INDC(NDS)-0833, 2021). A site's number counts its element's sites in the structure's order.", "In our tests on five metals of lanthanides with 4f in the core, each relaxed in both codes, our DFT code's and VASP's gradients at atoms other than the lanthanide and Pt differed by up to a quarter, and small ones and their asymmetries by more.", "Any hyperfine field from the 4f moments of Ho is left out.", "The remaining notes are on the crystal's structure and ground state.", "Ho is calculated as trivalent, with its 4f electrons held in the core, so their moment and levels are left out. Its PAW file is pslibrary's, regenerated with an added f projector that was set by agreement with VASP."], "caution": "Some of these results are doubtful; see the notes after them.", "structure": {"cell": {"a": 9.889, "c": 6.873}, "sites": [["Ho", "2a", 0, 0, 0], ["Ho", "2b", "1/3", "2/3", 0.0978], ["Ho", "6c", 0.1728, 0.8272, 0.7791], ["Ho", "6c", 0.4632, 0.5368, 0.4787], ["Co", "2b", "1/3", "2/3", 0.7122], ["Ga", "6c", 0.1638, 0.8362, 0.2281]], "relaxed_in": "r²SCAN", "starting_structure": "a calculated one from the Materials Project"}, "values": {"sites": {"Ho1": {"Vzz_1e21_V_per_m2": null}, "Ho2": {"Vzz_1e21_V_per_m2": null}, "Ho3": {"Vzz_1e21_V_per_m2": null}, "Ho4": {"Vzz_1e21_V_per_m2": null}, "Co": {"Vzz_1e21_V_per_m2": 1.8, "asymmetry": 0.0, "isotope": "59Co", "quadrupole_coupling_size_MHz": 18.3, "highest_NQR_line_MHz": 3.93}, "Ga": {"Vzz_1e21_V_per_m2": 3.46, "asymmetry": 0.67, "Vzz_axis": "towards a neighbouring Ho", "isotope": "69Ga", "quadrupole_coupling_size_MHz": 14.3, "highest_NQR_line_MHz": 7.68}}}, "ground_state": {"method": "r²SCAN", "program": "our DFT code", "energy_above_hull_meV_per_atom": 0, "magnetic_order_without_4f_moments": "none"}, "notes_on_the_results": {"notes": ["In 10²¹ V/m², Vzz comes out as −11.3 (asymmetry 0.00) at Ho1, +0.5 (asymmetry 0.00) at Ho2, −8.91 (asymmetry 0.96) at Ho3 and −9.99 (asymmetry 0.61) at Ho4. That isn't given as a value, since the 4f electrons are frozen as a round shell, which leaves out their own gradient.", "By Löwdin's projections, Ga's p orbital along the axis of Vzz holds 0.86 electrons, and the two across it 0.92 each on average. These counts move charge from anions to cations, so they compare only between sites with like neighbours, and to about 0.03 electron. In our tests an imbalance of under 0.2 electron followed the gradient poorly.", "At Co, a coarser mesh of k-points may change the gradient by up to a quarter, or by 0.04 × 10²¹ V/m² where it is small.", "Where the asymmetry is near 1, Vzz's sign and axis say little.", "The remaining notes are on the crystal's structure and ground state.", "The ground state's bands, in r²SCAN, touch or overlap only slightly, and that functional can close a real gap."]}, "run_times": {"this_property": ["Our DFT code, r²SCAN single point with electric field gradients, 2 runs (24 atoms): 30 s (175 k-points) and 66 s (490 k-points) on 16 vCPUs (AMD EPYC).", "Our DFT code, r²SCAN single point (24 atoms, 200 k-points): 52 s on 16 vCPUs (AMD EPYC).", "Together these used 39 vCPU-minutes."]}}